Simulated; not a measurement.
{"formula": "Sr2P3", "space_group": "Pnna", "property": "optical response and colour of a metal", "method": {"name": "r²SCAN", "program": "dft", "known_error": "In our tests on 21 metals, its reflectance near 633 nm missed the measured one by 4 percentage points in the median, but by 19 to 28 in copper, TiN and AuAl₂, and in an earlier test by 38 in VN."}, "notes": ["The spectrum is that of independent particles, without local fields or spin–orbit coupling. The free electrons' damping isn't calculated, but taken as 0.1 eV. The transitions between bands are smeared by 0.1 eV, and their lifetimes, which would smooth peaks and dips, are left out.", "A reflectance is a flat surface's at normal incidence, and the colour is that of its mirror reflection in daylight. They and ε are means over polarisations. The film is free-standing and has that mean ε, and the sunlight is AM1.5G. The sphere is far smaller than the wavelength, and a value for a range is a mean over photon energy. The dip is the lowest clear local minimum from 390 to 750 nm, and its place is only rough.", "The lowest plasmon is taken as the first energy at which ε₁ rises through zero with an ε₂ under 2, or under 5 if that zero is sharp. The strongest peak of energy loss can lie far higher."], "structure": {"cell": {"a": 13.704, "b": 5.99, "c": 5.995}, "sites": [["Sr", "4c", 0.25, 0, 0.0078], ["Sr", "4d", -0.0011, 0.25, 0.25], ["P", "4d", 0.4066, 0.25, 0.25], ["P", "8e", 0.1702, 0.0202, 0.5192]], "relaxed_in": "r²SCAN", "starting_structure": "a guess, made by putting other elements into another crystal's structure, and relaxing or resizing it with learned potentials"}, "values": {"unscreened_plasma_energy_of_free_electrons_eV": 2.85, "least_unscreened_plasma_energy_over_polarisations_eV": 0.77, "polarisation_of_plasmon_and_onset": "along b", "lowest_plasmon_eV": 1.27, "interband_onset_eV": null, "width_of_clear_window_above_plasmon_eV": 0.0, "reflectance_percent": {"450 nm": 28, "550 nm": 28, "633 nm": 30, "650 nm": 30}, "permittivity_at_633_nm": {"ε1": 6.9, "ε2": 6.9}, "dip_in_reflectance": {"wavelength_nm": 480, "reflectance_percent": 26}, "interband_ε2": {"0.5 eV": 18, "0.75 eV": 7.0, "1 eV": 3.4, "1.25 eV": 2.5, "1.5 eV": 3.3, "2 eV": 6.8, "3 eV": 7.4, "5 eV": 8.5}, "colour_CIELAB": {"L*": 60, "a*": 3, "b*": 0, "C*": 3}, "sunlight_absorbed_by_an_opaque_piece_percent": 64, "daylight_through_a_10_nm_film_percent": 52, "width_of_hyperbolic_range_eV": 0.38, "absorption_of_a_small_sphere_in_water_um2_per_um3": {"400 to 700 nm": 11, "700 to 1350 nm": 12}, "mean_interband_ε2_from_800_to_2500_nm": 5.3}, "ground_state": {"method": "r²SCAN", "program": "dft", "energy_above_hull_meV_per_atom": 132, "magnetic_order": "none"}, "notes_on_the_results": {"notes": ["The free electrons' plasma energy is 2.85 eV (0.8 along a, 3.7 along b and 3.2 along c). The plasmon is given for light polarised along b, where the crystal conducts best. With the transitions between bands, the lowest plasmon lies at 1.27 eV, where that polarisation's ε₁ rises through zero and ε₂, with the free electrons' part, is 2.5. With such a loss a zero counts only if its width is under a fifth of its energy, and this one's width is 0.21 eV, which depends on the assumed damping. By axis, the lowest plasmons are: none under 8 eV along a, 1.27 eV along b and none under 8 eV (a zero at 1.29 eV is too damped) along c.", "Up to 8 eV, the mean ε₂ of the transitions between bands has local peaks of 6.8 at 2.0 eV and 11 at 4.4 eV. For light polarised along b, the ε₂ of the transitions between bands is already over 1 at 0.3 eV, the lowest energy that is looked at, so no onset is given. It is over 1 at the plasmon, so no clear window, in which it would stay under 1, opens there.", "At 633 nm, by axis, ε is 12 + 8.8i along a, 3.9 + 6.6i along b and 4.5 + 5.3i along c. Depending on the polarisation, it reflects 37% along a, 29% along b and 25% along c, a contrast of 12 points.", "Between 0.5 and 5 eV, a small sphere of it in water absorbs with its most prominent peak at 1.15 eV, where its cross-section for each volume is 28 μm² per μm³ and ε is −3.5 + 2.3i for the polarisation that absorbs most. By 5 eV that cross-section has risen further, to 49. The sphere's plasmon needs ε₁ near −3.5 and a small ε₂.", "From 0.80 eV to 1.18 eV the crystal is hyperbolic: ε₁ is negative for one polarisation and positive for another, and in both larger in size than ε₂. The loss matters least at 1.10 eV, where ε is 8.2 + 4.0i along a, −5.2 + 2.5i along b and −3.5 + 4.0i along c. Its lower end is set by the positive ε₁, and just beyond it ε is 7.5 + 7.5i along a. Its upper end is set by the negative ε₁, and just beyond it ε is −2.3 + 2.3i along b.", "The remaining notes are on the crystal's structure and ground state.", "Another structure of this formula, one built by analogy with a form of Sr₂Sb₃, in space group P2_1/c, lies 99 meV per atom below the crystal."]}, "run_times": {"this_property": ["r²SCAN single point with independent-particle optics (20 atoms, 144 k-points, 72-point k-mesh for the optics, 248 bands, k·p interpolation between the k-points): 56 s on 16 vCPUs (AMD EPYC)."]}}